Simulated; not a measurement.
{"title": "Sb in place of Ge, by its depth in Ge(111)-2×2 with adatoms", "sort": "surface segregation", "process": "epitaxy on Ge from the vapour, or its doping, pretreatment or contamination", "equation": "Sb (deep) + Ge (shallow) → Sb (shallow) + Ge (deep)", "surface": "Ge(111)-2×2 with adatoms: one adatom over a second-layer atom (the T4 site) and one rest atom in each 2×2 unit, as a model of the clean face's larger reconstruction. It is clean.", "series": [{"series": "surface segregation, as the dopant changes (crystal: Ge; face: (111)-2×2 with adatoms; cover: none)", "what_changes": "the dopant", "here": "Sb"}, {"series": "surface segregation, as the crystal changes (dopant: Sb; face: (111)-2×2 with adatoms; cover: none)", "what_changes": "the crystal", "here": "Ge"}, {"series": "surface segregation, as the face changes (dopant: Sb; crystal: Ge; cover: none)", "what_changes": "the face", "here": "(111)-2×2 with adatoms"}], "method": {"slab": "The slab has 10 atomic layers, and was built at the bulk's r²SCAN+rVV10 lattice constants. Its lowest two layers are held, as is the underside's ending of H. The top's reconstruction and cover were chosen, and weren't tested against others. The dopant was relaxed from the lattice's sites. No other form, such as an interstitial, was searched for. For this record DFT relaxed all but the 36 held atoms of the slab's 135 (Ge₁₂₂SbH₁₂), in a periodic cell of 13.86 by 13.86 Å at 60° (1.66 nm²) that is 30 Å high.", "dft": "Plane-wave PAW DFT in our DFT code, with a cutoff of 510 eV (around which the plane waves fade out), a 2×2 mesh of k-points shifted from Γ by 0.5 and 0.5 of a step, Gaussian smearing of 0.02 eV and a dipole correction. Structures were converged on r²SCAN+rVV10's own forces, to 0.03 eV/Å unless a doubt says otherwise, by our optimiser, in which a learned potential only chooses the next point. Each energy is then a single point with a search for lower electronic states, magnetic ones included. The values in HSE06-D3(BJ), rev-vdW-DF2 and RPBE are such single points on r²SCAN+rVV10's structures, and not those methods' own minima or saddles. RPBE has no dispersion term, so can put a state that dispersion binds, as it does a large adsorbed molecule, far too high.", "search": "Each slab was relaxed by DFT from the built lattice, with no search for rebuilt forms, so a lower form may exist.", "warnings": "The optimiser's points go through the program's interface for dynamics, which can warn of a trajectory's energy whenever the search jumps to an unrelated structure. A real change of electronic state at a given structure shows against its single point, and is then listed as a doubt."}, "known_errors": ["This sort of step missed our check against measurements. Against 6 measured segregation enthalpies on Si(001) and Ge(001), r²SCAN+rVV10 was off by 0.29 eV on average (53% of their mean size), and too low in 4. On the same structures the error was 0.30 eV (53%) in HSE06-D3(BJ), 0.26 eV (47%) in rev-vdW-DF2, 0.28 eV (51%) in RPBE. Of 9 differences over 0.3 eV between those cases, r²SCAN+rVV10 had the right sign in 8, and was off by 0.39 eV (72%) on average. The references are all one laboratory's, from growth that may not have reached equilibrium, and no compound was checked.", "On our structures, mostly of non-metals, VASP's single points repeated 133 of r²SCAN+rVV10's barriers to 0.008 eV on average (1% of their mean size), and 159 reaction energies to 0.012 eV (1%). A finer k-mesh moved such values by under 0.01 eV on average (under 1%), and by 0.17 eV at most.", "Segregation energies can depend more on the k-mesh than that average, where the dopant gives a carrier. A dopant can also give its carrier to the surface's own states, and its energy then needn't have levelled off by the deep reference's layer.", "Energies are electronic ones, extrapolated to no smearing, with no zero-point, thermal or entropy terms and no spin–orbit coupling. They hold for this slab and coverage, and the slab's size wasn't varied for this case."], "doubts": ["Some of these results are doubtful; see the notes after them."], "values": [{"quantity": "segregation energy to an adatom's place", "definition": "The neutral slab's energy with the Sb atom there, less that with it in the sixth atomic layer, so it's negative where the shallower site is favoured. There is one Sb atom to 166 Å² of the face, so neither state is the dilute bulk's. Where a layer has several such sites, the lowest counts.", "eV": {"r²SCAN+rVV10": -1.09, "HSE06-D3(BJ)": -0.93, "rev-vdW-DF2": -0.97, "RPBE": -0.99}, "agreement": "The slab's 3 methods with dispersion agree on the sign, and span 0.16 eV, or 15% of r²SCAN+rVV10's value. RPBE, without dispersion, has the same sign as r²SCAN+rVV10."}, {"quantity": "segregation energy to the top atomic layer (a site that bears an adatom)", "definition": "As for the value before, at this site.", "eV": {"r²SCAN+rVV10": -0.93, "HSE06-D3(BJ)": -0.87, "rev-vdW-DF2": -0.82, "RPBE": -0.81}, "agreement": "The slab's 3 methods with dispersion agree on the sign, and span 0.11 eV, or 12% of r²SCAN+rVV10's value. RPBE, without dispersion, has the same sign as r²SCAN+rVV10."}, {"quantity": "segregation energy to the top atomic layer (a threefold site)", "definition": "As for the value before, at this site.", "eV": {"r²SCAN+rVV10": -1.16, "HSE06-D3(BJ)": -1.04, "rev-vdW-DF2": -0.96, "RPBE": -0.97}, "agreement": "The slab's 3 methods with dispersion agree on the sign, and span 0.20 eV, or 17% of r²SCAN+rVV10's value. RPBE, without dispersion, has the same sign as r²SCAN+rVV10."}, {"quantity": "segregation energy to the second atomic layer", "definition": "As for the value before, at this site.", "eV": {"r²SCAN+rVV10": -0.66, "HSE06-D3(BJ)": -0.61, "rev-vdW-DF2": -0.57, "RPBE": -0.57}, "agreement": "The slab's 3 methods with dispersion agree on the sign, and span 0.09 eV, or 14% of r²SCAN+rVV10's value. RPBE, without dispersion, has the same sign as r²SCAN+rVV10."}, {"quantity": "segregation energy to the third atomic layer", "definition": "As for the value before, at this site.", "eV": {"r²SCAN+rVV10": -0.32, "HSE06-D3(BJ)": -0.31, "rev-vdW-DF2": -0.28, "RPBE": -0.29}, "agreement": "The slab's 3 methods with dispersion agree on the sign, and span 0.04 eV, or 12% of r²SCAN+rVV10's value. RPBE, without dispersion, has the same sign as r²SCAN+rVV10."}], "states": {"about": "All of these are r²SCAN+rVV10's, unless a key names another method. An atom's number is its place in the cell, and a bonded neighbour is any atom within about 1.3 times the sum of the covalent radii, which at a saddle can be a mere contact. Bader's charges are left out where their basins were doubtful, and on a slab with covalent bonds between like atoms, where their signs can mislead. Löwdin's are on another scale, and are too positive by the electrons that their orbitals miss, as their mean shows. Atoms' moments are Hirshfeld's. A slab's gap and edges are those of the whole thin slab at its k-points, surface states and underside included, so they aren't the material's own. Those points omit Γ, so they can overstate even the slab's gap, and serve only to compare states. The dipole is the whole cell's, and is positive where its positive end is on top.", "each": [{"state": "Sb in an adatom's place", "formula": "Ge₁₂₂SbH₁₂", "forms_relaxed_by_dft": 1, "bonded_neighbours_Å": {"Sb134": "Ge4 2.80, Ge2 2.80, Ge6 2.81, Ge16 2.94"}, "loewdin_charges_e": {"Sb134": 0.25, "mean of all atoms": 0.03}, "moments_muB": {"cell": 1.0, "Sb134": 0.24, "Ge28": 0.15}, "gap_eV": {"r²SCAN+rVV10": 0.27, "HSE06-D3(BJ)": 0.5}, "band_edges_from_the_vacuum_eV": {"r²SCAN+rVV10": {"highest_filled": -4.78, "lowest_empty": -4.51}, "HSE06-D3(BJ)": {"highest_filled": -4.86, "lowest_empty": -4.36}}, "dipole_e_Å": -0.25, "positions_Å": "Ge2 9.30 0.12 21.26; Ge4 12.57 2.00 21.26; Ge6 9.30 3.89 21.26; Ge16 10.39 2.01 20.09; Sb134 10.39 2.00 23.03"}, {"state": "Sb in the top atomic layer (a site that bears an adatom)", "formula": "Ge₁₂₂SbH₁₂", "forms_relaxed_by_dft": 1, "bonded_neighbours_Å": {"Sb6": "Ge16 2.67, Ge17 2.70, Ge20 2.70, Ge134 2.89"}, "loewdin_charges_e": {"Sb6": 0.24, "mean of all atoms": 0.03}, "moments_muB": {"cell": 1.0, "Ge134": 0.17, "Ge2": 0.13, "Ge4": 0.12}, "gap_eV": {"r²SCAN+rVV10": 0.27, "HSE06-D3(BJ)": 0.47}, "band_edges_from_the_vacuum_eV": {"r²SCAN+rVV10": {"highest_filled": -4.63, "lowest_empty": -4.36}, "HSE06-D3(BJ)": {"highest_filled": -4.66, "lowest_empty": -4.19}}, "dipole_e_Å": -0.26, "positions_Å": "Sb6 9.28 3.93 21.56; Ge16 10.43 1.93 20.22; Ge17 6.71 3.86 20.72; Ge20 10.62 6.12 20.72; Ge134 10.53 1.76 22.99"}, {"state": "Sb in the top atomic layer (a threefold site)", "formula": "Ge₁₂₂SbH₁₂", "forms_relaxed_by_dft": 1, "bonded_neighbours_Å": {"Sb3": "Ge14 2.63, Ge15 2.63, Ge17 2.63"}, "loewdin_charges_e": {"Sb3": 0.19, "mean of all atoms": 0.03}, "moments_muB": {"cell": 1.0, "Ge135": 0.18}, "gap_eV": {"r²SCAN+rVV10": 0.21, "HSE06-D3(BJ)": 0.42}, "band_edges_from_the_vacuum_eV": {"r²SCAN+rVV10": {"highest_filled": -4.48, "lowest_empty": -4.27}, "HSE06-D3(BJ)": {"highest_filled": -4.49, "lowest_empty": -4.08}}, "dipole_e_Å": -0.26, "positions_Å": "Sb3 5.77 2.00 21.98; Ge14 6.93 0.01 20.71; Ge15 3.46 2.03 20.73; Ge17 6.90 4.02 20.73"}, {"state": "Sb in the second atomic layer", "formula": "Ge₁₂₂SbH₁₂", "forms_relaxed_by_dft": 2, "bonded_neighbours_Å": {"Sb17": "Ge3 2.67, Ge6 2.67, Ge7 2.67, Ge29 2.68"}, "loewdin_charges_e": {"Sb17": 0.38, "mean of all atoms": 0.03}, "moments_muB": {"cell": 1.0, "Ge135": 0.19, "Ge5": 0.12}, "gap_eV": {"r²SCAN+rVV10": 0.24, "HSE06-D3(BJ)": 0.44}, "band_edges_from_the_vacuum_eV": {"r²SCAN+rVV10": {"highest_filled": -4.54, "lowest_empty": -4.3}, "HSE06-D3(BJ)": {"highest_filled": -4.55, "lowest_empty": -4.11}}, "dipole_e_Å": -0.29, "positions_Å": "Ge3 5.69 1.87 22.09; Ge6 9.45 3.91 21.38; Ge7 5.55 6.15 21.49; Sb17 6.84 3.91 20.82; Ge29 6.93 4.01 18.14"}, {"state": "Sb in the third atomic layer", "formula": "Ge₁₂₂SbH₁₂", "forms_relaxed_by_dft": 2, "bonded_neighbours_Å": {"Sb29": "Ge43 2.64, Ge40 2.64, Ge41 2.64, Ge17 2.72"}, "loewdin_charges_e": {"Sb29": 0.36, "mean of all atoms": 0.03}, "moments_muB": {"cell": 1.0, "Ge135": 0.2, "Ge5": 0.11, "Ge10": 0.11}, "gap_eV": {"r²SCAN+rVV10": 0.23, "HSE06-D3(BJ)": 0.44}, "band_edges_from_the_vacuum_eV": {"r²SCAN+rVV10": {"highest_filled": -4.55, "lowest_empty": -4.32}, "HSE06-D3(BJ)": {"highest_filled": -4.57, "lowest_empty": -4.12}}, "dipole_e_Å": -0.38, "positions_Å": "Ge17 6.81 3.89 21.07; Sb29 6.93 4.01 18.35; Ge40 8.06 1.88 17.27; Ge41 4.52 3.93 17.27; Ge43 8.15 6.13 17.38"}, {"state": "Sb in the sixth atomic layer", "formula": "Ge₁₂₂SbH₁₂", "forms_relaxed_by_dft": 2, "bonded_neighbours_Å": {"Sb66": "Ge78 2.63, Ge54 2.63, Ge52 2.63, Ge55 2.63"}, "loewdin_charges_e": {"Sb66": 0.37, "mean of all atoms": 0.03}, "moments_muB": {"cell": 1.0, "Ge134": 0.21}, "gap_eV": {"r²SCAN+rVV10": 0.23, "HSE06-D3(BJ)": 0.44}, "band_edges_from_the_vacuum_eV": {"r²SCAN+rVV10": {"highest_filled": -4.56, "lowest_empty": -4.33}, "HSE06-D3(BJ)": {"highest_filled": -4.58, "lowest_empty": -4.14}}, "dipole_e_Å": -0.59, "positions_Å": "Ge52 7.96 1.85 14.95; Ge54 11.74 4.03 14.95; Ge55 8.00 6.14 15.04; Sb66 9.24 4.00 14.12; Ge78 9.24 4.00 11.49"}]}, "notes_on_the_results": {"doubts": ["The program warned of the electronic state or energy of the state “Sb in the second atomic layer” (unconfirmed state)."]}, "run_times": ["r²SCAN+rVV10 relaxation in our DFT code, with the learned potential PET-MAD choosing the steps, 9 runs (135 atoms): 758 to 2,440 s each on 32 vCPUs (AMD EPYC, Intel Xeon).", "r²SCAN+rVV10 single point in our DFT code, with a search for lower electronic states, 9 runs (135 atoms): 277 to 2,071 s each on 32 vCPUs (AMD EPYC, AMD EPYC 9755, Intel Xeon).", "rev-vdW-DF2 single point in our DFT code, with a search for lower electronic states, 6 runs (135 atoms): 375 to 887 s each on 32 vCPUs (AMD EPYC, AMD EPYC 9755, Intel Xeon).", "RPBE single point in our DFT code, with a search for lower electronic states, 6 runs (135 atoms): 496 to 1,200 s each on 32 vCPUs (AMD EPYC, AMD EPYC 9755, Intel Xeon).", "HSE06-D3(BJ) single point in our DFT code, with a search for lower electronic states, 6 runs (135 atoms): 45 to 72 s each on one H100."]}